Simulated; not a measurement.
{"formula": "CuInVO5", "space_group": "P2_1/c", "property": "magnetic ground state among collinear orders", "method": {"name": "r²SCAN+U (U = 3 eV on Cu and 1 eV on V)", "program": "dft", "known_error": "It can choose the wrong order, or give one to a crystal that really has none, and on three antiferromagnets of divalent Cu in our tests, r²SCAN with a U made the strongest coupling 1.3 to 1.9 times the measured one. Its competing phases and elements may have used any of our builds. Put on one zero, their energies agreed within 0.13 meV per atom in nine of ten, but about one magnetic run in fifty ended in another state."}, "notes": ["The moments are spins alone, and a site's is that within a sphere whose radius is about 0.4 of its atom's shortest bond.", "A label such as Cu1 counts that element's sites, in the structure's order.", "In our tests on ten oxides and oxychlorides of divalent Cu, the gap in r²SCAN with a U missed measured ones by 0.4 eV on average, and was from 1.0 too narrow to 0.4 too wide."], "caution": "Some of these results are doubtful; see the notes after them.", "structure": {"cell": {"a": 8.784, "b": 6.17, "c": 15.304, "beta": 106.5}, "sites": [["Cu", "4e", 0.0672, 0.1445, 0.4337], ["Cu", "4e", 0.2865, 0.1129, 0.8364], ["In", "4e", 0.2972, 0.612, 0.8486], ["In", "4e", 0.3755, 0.1204, 0.0451], ["V", "4e", 0.0696, 0.1488, 0.1479], ["V", "4e", 0.3232, 0.6251, 0.1461], ["O", "4e", 0.0281, 0.0788, 0.8504], ["O", "4e", 0.0558, 0.6321, 0.8565], ["O", "4e", 0.1389, 0.1531, 0.0528], ["O", "4e", 0.1497, 0.6146, 0.0628], ["O", "4e", 0.2312, 0.1495, 0.2473], ["O", "4e", 0.2803, 0.6246, 0.2506], ["O", "4e", 0.2862, 0.1678, 0.43], ["O", "4e", 0.3715, 0.6055, 0.4335], ["O", "4e", 0.4179, 0.6409, 0.6407], ["O", "4e", 0.4467, 0.0903, 0.634]], "relaxed_in": "r²SCAN+U (U = 3 eV on Cu and 1 eV on V)", "starting_structure": "a calculated one from the Materials Project"}, "values": {"magnetic_order": "antiferromagnetic", "kind_of_order_is_decided_in_this_method": true, "net_moment_μB_per_formula_unit": 0.0, "site_moments_μB": {"Cu1": [0.72, -0.72], "Cu2": [0.7, -0.7], "O2": [0.04, -0.04], "O4": [0.03, -0.03], "O5": [0.04, -0.04], "O6": [0.05, -0.05], "O7": [0.17, -0.17], "O8": [0.08, -0.08]}, "list_of_orders": [{"order": "the ground state's order (spins opposed in none of the Cu1–Cu2 pairs at 3.13 Å, all of the Cu1–Cu1 pairs at 3.17 Å, none of the Cu1–Cu2 pairs at 4.69 Å and all of the Cu2–Cu2 pairs at 5.51 Å)", "energy_meV_per_magnetic_atom": -1.3}, {"order": "spins opposed in none of the Cu1–Cu2 pairs at 3.13 Å, all of the Cu1–Cu1 pairs at 3.17 Å, none of the Cu1–Cu2 pairs at 4.69 Å and none of the Cu2–Cu2 pairs at 5.51 Å", "energy_meV_per_magnetic_atom": -1.2}, {"order": "spins opposed in none of the Cu1–Cu2 pairs at 3.13 Å, all of the Cu1–Cu1 pairs at 3.17 Å, all of the Cu1–Cu2 pairs at 4.69 Å and all of the Cu2–Cu2 pairs at 5.51 Å", "energy_meV_per_magnetic_atom": -0.8}, {"order": "parallel spins", "energy_meV_per_magnetic_atom": 0}, {"order": "spins opposed in all of the Cu1–Cu2 pairs at 3.13 Å, all of the Cu1–Cu1 pairs at 3.17 Å, none of the Cu1–Cu2 pairs at 4.69 Å and none of the Cu2–Cu2 pairs at 5.51 Å", "energy_meV_per_magnetic_atom": 1.5}]}, "ground_state": {"method": "r²SCAN+U", "program": "dft", "energy_above_hull_meV_per_atom": 1}, "notes_on_the_results": {"notes": ["By their coarse meshes of k-points, the list's energies can be several meV off.", "Spins are parallel out to 3.13 Å, and opposed in all of the Cu1–Cu1 pairs at 3.17 Å.", "This is the lowest state found from 55 collinear starts. The list's distances and energies, per Cu, are from rougher runs with fewer k-points, on the structure relaxed from parallel spins. With the full k-points, and relaxed only where that promised a gain, this state lies 1.3 meV per Cu below parallel spins. Relaxing this order promised next to no gain, so its structure is the one to which the parallel start relaxed. The list leaves out further states, from −0.7 up.", "The electrons with a U may settle in several states, and this is the lowest that a search found in this cell."]}}